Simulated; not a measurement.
{"formula": "SrIr2GeSi", "space_group": "I4mm", "property": "orbital make-up of the electronic states", "method": {"name": "r²SCAN, with Löwdin's projections of the states", "program": "our DFT code", "known_error": "In our tests on 61 crystals, our DFT code and VASP agreed within 0.05 eV on a centre and 1 point on a share nine times in ten, but another choice of orbitals often changes a share by 10 to 60% of itself, and typically moves a centre by 0.1 eV, or by 0.3 for an early metal's d and 0.7 for a metal's p."}, "notes": ["Our DFT code projects the states on free atoms' orbitals, made orthogonal by Löwdin's method, and our own script averages over energy, so counts and shares are approximate.", "A shell's centre is the mean energy of the middle 80% of its filled states, over all its element's atoms, and its marks are the means around their 10% and 90% points. Its count includes its share of the bonds, so a formally empty shell has one too.", "Energies are from the Fermi level, and states are counted down to −12 eV, or −17 for Ge 4s, Ge 4p and Si 3p. A shell may have gaps between its marks, so its centre is a mean and needn't be a level. Weight in a distant band can pull a mark far out, and the centre too.", "Densities of states are of both spins, and are converged to about 5%, except beside narrow peaks and in dips. Those at the Fermi level are averaged over about 0.1 eV, so beside a steep edge they take in its tail.", "The rest of the states lies in shells that aren't named, such as most elements' outer s, or in no orbital, as between the atoms. Most metals' empty p shells aren't projected on, so their neighbours' counts and shares take in part of that weight.", "The empty d shell of Sr is projected on for the shares, and not for the counts.", "The d shell of Sr is wide enough to take in part of the neighbours' states, so its weight at the Fermi level can be too high.", "These states are calculated without spin–orbit coupling, which would split Ir 5d."], "values": {"filled_shells": {"Ir 5d": {"electrons_per_atom": 8.2, "centre_eV": -3.43, "lower_mark_eV": -6.0, "upper_mark_eV": -1.5}, "Ge 4s": {"electrons_per_atom": 1.5, "centre_eV": -9.41, "lower_mark_eV": -10.9, "upper_mark_eV": -3.1}, "Ge 4p": {"electrons_per_atom": 3.0, "centre_eV": -3.96, "lower_mark_eV": -6.5, "upper_mark_eV": -1.1}, "Si 3p": {"electrons_per_atom": 2.9, "centre_eV": -4.21, "lower_mark_eV": -6.7, "upper_mark_eV": -1.3}}, "states_at_the_fermi_level_per_eV_per_atom": 0.24, "mean_states_per_eV_per_atom_in_ranges_from_the_fermi_level": {"−1.5 to 0 eV": 0.35, "−0.3 to 0 eV": 0.24, "0 to 0.3 eV": 0.25, "0 to 1.5 eV": 0.47}, "shares_at_the_fermi_level_percent": {"Ir 5d": 36, "Sr 4d": 17, "Ge 4p": 16, "Si 3p": 12, "Ge 4s": 2, "the rest": 17}, "states_at_the_fermi_level_per_eV_per_atom_of_its_element": {"Sr 4d": 0.2, "Ir 5d": 0.21, "Ge 4s": 0.027, "Ge 4p": 0.19, "Si 3p": 0.14}}, "structure": {"cell": {"a": 4.16, "c": 10.642}, "sites": [["Sr", "2a", 0, 0, 0], ["Ir", "4b", 0, 0.5, 0.2458], ["Ge", "2a", 0, 0, 0.3731], ["Si", "2a", 0, 0, 0.6381]], "relaxed_in": "r²SCAN", "starting_structure": "a calculated one from the Open Quantum Materials Database"}, "ground_state": {"method": "r²SCAN", "program": "our DFT code", "energy_above_hull_meV_per_atom": 0, "magnetic_order": "none"}, "repeats": [{"of": "the analysis of the shells", "report": ["Our own script projected VASP's r²SCAN states of our DFT code's structure on free atoms' orbitals, made orthogonal by Löwdin's method, so counts and shares are approximate.", "Filled states per atom, of the shells that this analysis covers, with their centre, and in brackets their mean energies around the 10% and the 90% mark: Ir 5d, 8.2 electrons at −3.42 eV (−5.97 to −1.53); Ge 4s, 1.5 electrons at −9.37 eV (−10.93 to −3.00); Ge 4p, 3.0 electrons at −3.96 eV (−6.50 to −1.12); Si 3p, 2.9 electrons at −4.21 eV (−6.68 to −1.28).", "Energies are from the Fermi level, and states are counted down to −12 eV, or −17 for Ge 4s, Ge 4p and Si 3p. A shell may have gaps between its marks, and a little weight in a distant band can pull either one far out."]}, {"of": "the analysis of the Fermi level", "report": ["Our own script projected VASP's r²SCAN states of our DFT code's structure on free atoms' orbitals, made orthogonal by Löwdin's method, so counts and shares are approximate.", "States at the Fermi level, per eV and per atom of each element: Sr 4d 0.201, Ir 5d 0.211, Ge 4s 0.027, Ge 4p 0.185 and Si 3p 0.140. So the states there are 17% Sr 4d, 36% Ir 5d, 2% Ge 4s, 16% Ge 4p, 12% Si 3p and 17% in other orbitals. The d shell of Sr is wide enough to take in part of its neighbours' states, so its share can be too high.", "All the states, of both spins, per eV and atom: 0.234 at the Fermi level. Below it they average 0.236 over 0.3 eV and 0.351 over 1.5 eV, and above it 0.253 and 0.468.", "Within 1.5 eV of the Fermi level, and averaged over about 0.1 eV, that density is highest (0.95) at +1.20 eV. It is lowest (0.23) at the Fermi level."]}], "notes_on_the_results": {"notes": ["Within 1.5 eV of the Fermi level the density of states, per eV and atom and averaged over about 0.1 eV, is highest (0.95) at +1.20 eV. Within 1.5 eV of the Fermi level it is lowest (0.23) at −0.10 eV."]}, "run_times": {"this_property": ["Our DFT code, r²SCAN single point with density of states, 2 runs (5 atoms, 9×9×9 k-mesh, 17×17×17 k-mesh for the density of states): 64 s each on 4 vCPUs (AMD EPYC).", "Of these, the runs added for the analysis of the shells (methods run: r²SCAN) used 4.3 vCPU-minutes.", "Of these, the runs added for the analysis of the Fermi level (methods run: r²SCAN) used 4.3 vCPU-minutes.", "A calculation may also rest on runs that weren't added for it."]}}